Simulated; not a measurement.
{"formula": "CsK2Au3P2", "space_group": "R-3m", "property": "Mössbauer parameters", "of": {"nucleus": "197Au"}, "method": {"name": "r²SCAN+rVV10", "program": "dft", "known_error": "Those of linear gold(I) were 11 to 38% too small, and those of square-planar gold(III) up to 1.9 mm/s off, most of all where the measured one is near zero."}, "notes": ["Spin–orbit coupling is left out, which can move the gradients at and beside Au. In our tests it moved some heavy elements' by next to nothing, and Bi's in Bi₂Se₃ by over half.", "The line was fitted to shifts from −1.47 to +2.45 mm/s, so one outside that range may be further off.", "The remaining notes are on the crystal's structure and ground state.", "The gap in r²SCAN+rVV10 is typically 20 to 30% too narrow, by our tests.", "With spin–orbit coupling a gap in r²SCAN+rVV10 is usually too narrow, so it needn't be nearer the real one than the gap without."], "structure": {"cell": {"a": 6.13, "c": 20.006}, "sites": [["Cs", "3a", 0, 0, 0], ["K", "6c", 0, 0, 0.4127], ["Au", "9d", 0.5, 0, 0.5], ["P", "6c", 0, 0, 0.2481]], "relaxed_in": "r²SCAN+rVV10", "starting_structure": "a calculated one from the Open Quantum Materials Database"}, "values": {"sites": {"Au": {"isomer_shift_mm_per_s": null, "quadrupole_splitting_mm_per_s": -5.66, "Vzz_1e21_V_per_m2": -53.3, "asymmetry": 0.05, "Vzz_axis": "towards a neighbouring P"}}}, "ground_state": {"method": "r²SCAN+rVV10", "program": "dft", "energy_above_hull_meV_per_atom": 0, "magnetic_order": "none"}, "notes_on_the_results": {"notes": ["The parameters are for atoms at rest. Velocities are for the γ ray of 77.3 keV. The splitting has the sign of eQVzz, for the ground level's tabulated quadrupole moment Q of +547 mb (Stone, IAEA, INDC(NDS)-0833, 2021).", "At Au the isomer shift comes out as +3.31 mm/s.", "By Löwdin's projections in the DFT code, Au's d orbitals hold 9.70 electrons, and dxy + dx²−y² − (dxz + dyz)/2 − dz² is +0.18, with z along the axis of Vzz. These counts move charge from anions to cations, so they compare only between sites with like neighbours, and to about 0.03 electron. A positive imbalance makes Vzz more positive, but uneven p orbitals, which aren't counted, often outweigh it.", "The isomer shift is against a source in Pt, from the density at the nucleus by a straight line that is fitted to the measured shifts of 12 sites. It misses those by nearly a fifth of their range, so the shift isn't given as a value."]}, "run_times": {"this_property": ["r²SCAN+rVV10 single point with electric field gradients (8 atoms, 196 k-points): 29 s on 4 vCPUs (Intel Xeon).", "r²SCAN+rVV10 single point (8 atoms, 196 k-points): 21 s on 4 vCPUs (Intel Xeon).", "Together these used 3.3 vCPU-minutes."]}}